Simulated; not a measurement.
{"step": "SiH3N(CH3)2* → SiH2N(CH3)2* + H*", "face": "tetragonal MoSi₂(110)", "about": "Part of a network of reactions for the thermal atomic layer deposition of MoSi2 on itself. The slab was cut from the crystal at rev-vdW-DF2's lattice (a = 3.215, c = 7.867 Å), and is 6.8 Å thick, with its lowest 50% of atoms held and Mo and Si outermost. In rev-vdW-DF2 its surface energy is 8% above that of the lowest face that was tried, (112), at chemical potentials midway between those of the film's equilibria with its two neighbouring solids. In rev-vdW-DF2's tests of this slab with Cl, CO and an adatom, a finer k-mesh than the energies' moved an energy of adsorption by up to 0.005 eV (0.2%), a wider cell (where the site was the same) by 0.007 eV (0.3%), and more held layers by 0.04 eV (2.1%), where the percentages are of those energies' mean size. The film is taken to be this form of the crystal, though it may grow in another, or be amorphous.", "method": "Plane-wave PAW DFT in our DFT code. rev-vdW-DF2 made the structures and vibrations, from starts that learned potentials proposed, and r²SCAN+rVV10, optB88-vdW and RPBE are single points on those structures. optB88-vdW is close kin to rev-vdW-DF2, so their agreement shows little, and RPBE has no dispersion, so it binds large fragments too weakly. A star marks what is adsorbed. Each fragment is alone in its cell on a clean face, where a film that grows is crowded and rough. Energies are electronic, with no zero-point energy unless they say so. The slab is Mo28Si56, with its lowest 42 atoms held, in a cell of 1.25 nm² by 25 Å, with a dipole correction. Its k-mesh is 2×2 shifted for structures and 3×3 for energies, which are extrapolated from a Gaussian smearing of 0.2 eV. Each energy had a search for lower electronic states. rev-vdW-DF2's also tested for a magnet, and the other methods have spin only where it found one. Wavenumbers are with the slab held still, so by the reduced mass the stretch of a bond to one of its atoms is too low, by up to about half where that atom is much the lighter. Reactants and products are each at their lowest found, and apart, from runs that aren't among those timed here. For a metal complex that any cycle doses, a whole silane, H2, O2, O3 and N2O, that is only among the forms in which it lands from the gas. Free molecules and solids were relaxed in rev-vdW-DF2 too, in cells and meshes of their own, and each method has one cutoff for them and the slab. Atoms count as bonded within 1.22 times the sum of their covalent radii plus 0.1 Å, and hollows of different stacking aren't told apart.", "search": "The learned potential PET-MAD began 18 scans and 40 guesses with the bonds half made, and refined the lowest, which it also tried at 24 other places. Another learned potential climbed from 32 copies of the lowest tops. DFT tried 4 of the lowest paths, and a lower one may exist. Moves between sites and conformers are taken to be faster than the step. One calculator jumped between all these structures, which is the likely cause of any warning on its trajectory's energy.", "known_errors": ["Against 15 barriers of small molecules on Ru, Rh, Ir and NiAl, derived from measurements (three are those of functionals that match molecular beams, one of them RPBE), the mean absolute error was 0.41 eV (46% of the mean size) in rev-vdW-DF2, 0.50 (55%) in r²SCAN+rVV10, 0.35 (39%) in optB88-vdW and 0.16 (18%) in RPBE. On average rev-vdW-DF2 put the 7 from the gas 0.56 eV (77%) too low, the 5 splittings on the surface 0.29 eV (31%) too low and the 3 recombinations 0.28 eV (22%) too high. In rev-vdW-DF2, 29 differences between them of over 0.2 eV (0.87 on average) were 58% off, and 86% had the right sign. So rev-vdW-DF2 missed our pass mark (0.2 eV and 25%, with differences under 50% off and 85% right in sign). RPBE met it. Trends between faces are barely tested. No measured case had a halogen, a precursor or a large ligand, or was on Mo or a silicide.", "A random 162 steps were searched again on PET-MAD alone, about three times as hard and from another seed. In rev-vdW-DF2 its top was over 0.1 eV lower (about 14% of a typical barrier) in 24, and that much higher in 11. Only 10 of the lower ones were converged saddles that lead to the products, and those were at most 0.5 eV lower.", "As a test of the program alone, VASP made r²SCAN+rVV10 single points on the same structures for 1099 steps of smaller fragments without spin. Its barriers differed from our DFT code's by a mean 0.004 eV (0.6% of their mean size), and by at most 0.03."], "outcome": "The top is a saddle that was converged on DFT's forces, with a negative curvature along its mode. DFT relaxations from its two sides gave the structures before and after it. Those could stop at 0.05 eV/Å, so either may be a shelf and no true minimum.", "top_above_the_reactants_eV": {"rev-vdW-DF2": 0.21, "r²SCAN+rVV10": 0.25, "optB88-vdW": 0.22, "RPBE": 0.26, "range": "0.05 eV, 21% of their mean size (0.04 eV without RPBE)"}, "top_above_the_free_molecule_eV": {"rev-vdW-DF2": -1.59, "r²SCAN+rVV10": -1.65, "optB88-vdW": -1.49, "RPBE": -0.28, "range": "1.37 eV, 109% of their mean size (0.16 eV without RPBE)", "signs": "agree"}, "reaction_energy_eV": {"rev-vdW-DF2": -0.05, "r²SCAN+rVV10": 0.03, "optB88-vdW": -0.1, "RPBE": -0.03, "range": "0.13 eV, of values near zero (0.13 eV without RPBE)", "signs": "too near zero to tell"}, "rates": {"about": "By transition-state theory, at kT/h over the highest in free energy of the top and the two sides, with no tunnelling, diffusion or count of equivalent paths. Where two fragments meet, a constant is per site, and is to be multiplied by both coverages. The adsorbate's atoms vibrate harmonically on a rigid slab, with imaginary modes and those under 50 cm⁻¹ raised to that, which understates the entropy of what is loosely bound.", "°C": [200, 300, 400], "forward": {"rev-vdW-DF2_zero_point_change_to_the_top_eV": 0.0, "rev-vdW-DF2_prefactor_over_the_top_at_300_°C_per_s": "1.0e+12", "log10_rate_constant_per_s": {"rev-vdW-DF2": [9.8, 10.2, 10.4], "r²SCAN+rVV10": [9.4, 9.8, 10.2], "optB88-vdW": [9.6, 10.1, 10.3], "RPBE": [9.3, 9.7, 10.1], "range": [0.5, 0.5, 0.3], "range_without_RPBE": [0.4, 0.4, 0.2]}}, "backward": {"rev-vdW-DF2_zero_point_change_to_the_top_eV": 0.03, "rev-vdW-DF2_prefactor_over_the_top_at_300_°C_per_s": "7.3e+11", "log10_rate_constant_per_s": {"rev-vdW-DF2": [8.7, 9.2, 9.6], "r²SCAN+rVV10": [9.2, 9.6, 9.9], "optB88-vdW": [8.0, 8.7, 9.1], "RPBE": [8.4, 9.0, 9.4], "range": [1.2, 0.9, 0.8], "range_without_RPBE": [1.2, 0.9, 0.8]}}, "from_the_gas": {"about": "Of an ideal gas that is trapped at every collision, and then either leaves or takes this step, on 15 sites a nm².", "collisions_per_site_and_s_at_10_Pa": [9300.0, 8500.0, 7800.0], "log10_chance_per_collision": {"rev-vdW-DF2": [0.0, 0.0, 0.0], "r²SCAN+rVV10": [0.0, 0.0, 0.0], "optB88-vdW": [0.0, 0.0, 0.0], "RPBE": [-3.5, -4.0, -4.3], "range": [3.5, 4.0, 4.3], "range_without_RPBE": [0.0, 0.0, 0.0]}}}, "in_rev-vdW-DF2": {"apart": {"SiH3N(CH3)2*": "N to 1 Si; Si to 1 Mo and 1 Si; H to 1 Mo", "SiH2N(CH3)2*": "N to 1 Si; Si to 1 Mo and 1 Si", "H*": "H to 1 Mo"}, "along_the_path": {"before": {"eV_against_the_top_on_the_structures_mesh": -0.07, "parting_Si10–H13_Å": 1.86, "bonded": "N to 1 Mo; Si to 1 Mo and 2 Si; H to 1 Mo"}, "top": {"eV_against_the_top_on_the_structures_mesh": 0.0, "parting_Si10–H13_Å": 1.92, "bonded": "N to 1 Mo; Si to 2 Mo and 2 Si; H to 1 Mo"}, "after": {"eV_against_the_top_on_the_structures_mesh": -0.08, "parting_Si10–H13_Å": 2.51, "bonded": "N to 1 Mo; Si to 1 Mo and 2 Si; H to 1 Mo"}}, "at_the_top": {"bonds_to_the_slab_Å": {"N5–Mo(s)": [2.31], "Si10–Si(s)": [2.58, 2.58], "Si10–Mo(s)": [2.91, 3.13], "H13–Mo(s)": [1.8]}, "own_bonds_Å": {"C1–N5": 1.48, "N5–C6": 1.48, "N5–Si10": 1.93, "Si10–H11": 1.51, "Si10–H12": 1.51}, "bader_charge_e": -0.38, "bader_charges_e": {"C1": 0.3, "N5": -1.3, "C6": 0.3, "Si10": 1.98}, "work_function_eV": {"clean": 4.45, "with_it": 4.21}, "d_band_centre_of_the_bonded_atoms_when_clean_eV": -0.11, "largest_move_of_a_slab_atom_Å": 0.18, "wavenumbers_cm-1": "54i 80 129 195 219 228 292 308 316 336 350 452 485 522 592 798 861 882 896 1010 1074 1105 1130 1191 1381 1406 1418 1431 1438 1445 1603 2043 2056 2889 2894 2956 2957 2993 2995", "structure_Å": "C1 0.00 0.00 3.00; H2 -0.26 -1.07 2.98; H3 -0.83 0.57 2.56; H4 0.10 0.32 4.06; N5 1.26 0.24 2.26; C6 2.34 -0.45 3.00; H7 2.37 -0.12 4.05; H8 2.18 -1.54 2.97; H9 3.32 -0.23 2.54; Si10 1.62 2.12 2.04; H11 0.45 2.61 2.84; H12 2.89 2.14 2.85; H13 1.99 3.98 1.75; Mo(s) 1.17 -0.22 0.00; Si(s) 2.96 1.68 -0.12; Si(s) 0.21 2.22 -0.12; Mo(s) 2.00 4.11 -0.05"}}, "run_times": ["a search for a fragment's poses with the learned potential PET-MAD (97 atoms): 866 s on 16 vCPUs (AMD EPYC).", "a search for a step's saddles with the learned potential PET-MAD (97 atoms): 483 s on 16 vCPUs (Intel Xeon).", "rev-vdW-DF2 search for a saddle and its ends in our DFT code, with the learned potential PET-MAD choosing the steps, 2 runs (97 atoms): 1,051 to 1,096 s each on 16 vCPUs (Intel Xeon).", "rev-vdW-DF2 relaxation of a slab in our DFT code (84 atoms): 23 s on 16 vCPUs (AMD EPYC).", "rev-vdW-DF2 single point on a slab in our DFT code, with a search for lower electronic states, 3 runs (84 to 97 atoms): 23 to 365 s each on 16 vCPUs (AMD EPYC, Intel Xeon).", "r²SCAN+rVV10 single point on a slab in our DFT code, with a search for lower electronic states, 2 runs (84 to 97 atoms): 89 to 351 s each on 16 vCPUs (AMD EPYC, Intel Xeon).", "optB88-vdW single point on a slab in our DFT code, with a search for lower electronic states, 2 runs (84 to 97 atoms): 34 to 105 s each on 16 vCPUs (AMD EPYC, Intel Xeon).", "RPBE single point on a slab in our DFT code, with a search for lower electronic states, 2 runs (84 to 97 atoms): 37 to 81 s each on 16 vCPUs (AMD EPYC, Intel Xeon).", "searches for saddles and their ends with a learned potential, and not DFT (97 atoms): 19 s on one shared H100.", "rev-vdW-DF2 force constants of an adsorbate by finite differences in our DFT code, 3 runs (97 atoms): 629 to 989 s each on 16 vCPUs (AMD EPYC, Intel Xeon)."]}